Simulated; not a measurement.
{"formula": "Hf2Zr3TaN6", "space_group": "C2/m", "property": "Bader charges", "method": {"name": "r²SCAN, with Bader's analysis of the density", "program": "our DFT code", "known_error": "In our tests on over 100 crystals, our DFT code's and VASP's mean charges of an element differed by 0.01 e in the median, and by about 0.3 e at most, in perchlorates, where our DFT code's match a calculation with all the electrons."}, "notes": ["A Bader charge is not an oxidation state: in a salt it's usually smaller, and in an alloy it also counts how the atoms share the space.", "Our own script averages the atoms' charges, and gives any maximum of the density on a bond between two like atoms of a non-metal or metalloid to those atoms.", "Electrons between the atoms, as in an electride, count as an atom's unless the density has a maximum there.", "The values leave out spin–orbit coupling."], "structure": {"cell": {"a": 5.545, "b": 9.614, "c": 5.554, "beta": 109.39}, "sites": [["Hf", "4g", 0, 0.1659, 0], ["Zr", "2c", 0, 0, 0.5], ["Zr", "4h", 0, 0.3356, 0.5], ["Ta", "2b", 0, 0.5, 0], ["N", "4i", 0.2458, 0, 0.2396], ["N", "8j", 0.2464, 0.3326, 0.2391]], "relaxed_in": "r²SCAN", "starting_structure": "a calculated one from the Alexandria database"}, "values": {"mean_charges_e": {"Hf": 2.13, "Zr": 1.91, "Ta": 1.92, "N": -1.98}, "mean_basin_volumes_Å3": {"Hf": 10.7, "Zr": 11.6, "Ta": 11.8, "N": 12.0}}, "ground_state": {"method": "r²SCAN", "program": "our DFT code", "energy_above_hull_meV_per_atom": 92, "magnetic_order": "none"}, "run_times": {"this_property": ["Our DFT code, r²SCAN single point with Bader charges (12 atoms, 600 k-points): 20 s on 16 vCPUs (Intel Xeon)."]}}